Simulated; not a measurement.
{"formula": "BaCdAs2O7", "space_group": "P-1", "property": "band gap", "method": {"name": "HSE06, without phonons or spin–orbit coupling, but for the values that name the coupling", "program": "dft"}, "notes": ["HSE06's band edges were sought on its k-mesh, at points where the ground state's bands lie at or near their edges, and where its own levels pointed to a narrower gap. So a place that symmetry doesn't fix is usually taken from those bands, and is only rough.", "Coordinates of k are in the reciprocal axes of the conventional cell."], "values": {"band_gap_eV": 4.62, "gap_type": "indirect", "valence_top_at": "near k = (−0.02, 0.32, 0.36)", "conduction_bottom_at": "Γ", "least_direct_gap_eV": 4.7, "least_direct_gap_at": "Γ", "band_gap_with_spin_orbit_eV": 4.62}, "structure": {"cell": {"a": 5.832, "b": 7.311, "c": 7.751, "alpha": 100.27, "beta": 90.7, "gamma": 97.48}, "sites": [["Ba", "2i", 0.1994, 0.2748, 0.4309], ["Cd", "2i", 0.1862, 0.1647, 0.8979], ["As", "2i", 0.2898, 0.6691, 0.8994], ["As", "2i", 0.3152, 0.777, 0.3144], ["O", "2i", 0.0922, 0.819, 0.891], ["O", "2i", 0.0955, 0.9048, 0.3174], ["O", "2i", 0.2146, 0.4569, 0.7796], ["O", "2i", 0.2841, 0.6161, 0.1138], ["O", "2i", 0.2877, 0.6459, 0.4697], ["O", "2i", 0.4223, 0.098, 0.6757], ["O", "2i", 0.4416, 0.2284, 0.1249]], "relaxed_in": "r²SCAN", "starting_structure": "a calculated one from the Materials Project"}, "ground_state": {"method": "r²SCAN", "program": "dft", "energy_above_hull_meV_per_atom": 0, "band_gap_eV": 3.48, "magnetic_order": "none"}, "notes_on_the_results": {"notes": ["Spin–orbit coupling doesn't change the gap in r²SCAN on this structure, and so is taken not to change HSE06's."], "on_the_method": {"known_error": "In our tests on crystals other than halides to which it gave 4 to 6 eV, HSE06 missed 14 measured band gaps by 0.4 eV on average, nearly always too narrow, and 28 edges of absorption by as much, either way."}}, "run_times": {"this_property": ["HSE06 single point with band energies (22 atoms, 18 k-points, bands at 7 k-points): 42 s on 16 vCPUs (AMD EPYC).", "r²SCAN+SOC single point with band energies (22 atoms, 36 k-points, with a search for the band edges over many further k-points): 30 s on 16 vCPUs (AMD EPYC).", "Together these used 19 vCPU-minutes.", "Of these, the runs added for a study of the band edges with spin–orbit coupling (methods run: r²SCAN+SOC) used 8.0 vCPU-minutes.", "A calculation may also rest on runs that weren't added for it."]}}